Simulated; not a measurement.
{"formula": "InVF6", "space_group": "P-31c", "property": "Bader charges", "method": {"name": "r²SCAN+U (U = 1 eV on V), with Bader's analysis of the density", "program": "our DFT code", "known_error": "In our tests on over 100 crystals, our DFT code's and VASP's mean charges of an element differed by 0.01 e in the median, and by about 0.3 e at most, in perchlorates, where our DFT code's match a calculation with all the electrons."}, "notes": ["A Bader charge is not an oxidation state: in a salt it's usually smaller, and in an alloy it also counts how the atoms share the space.", "Our own script averages the atoms' charges, and gives any maximum of the density on a bond between two like atoms of a non-metal or metalloid to those atoms.", "The remaining notes are on the crystal's structure and ground state.", "In our tests on five chlorides and bromides, the gap in r²SCAN with a U was up to 1.5 eV too narrow. We have tested no fluoride, whose gap may be several eV too narrow.", "r²SCAN+U can choose the wrong magnetic order, or give one to a crystal that really has none."], "caution": "The crystal's structure or ground state is in some doubt; see the notes after the results.", "values": {"mean_charges_e": {"In": 2.25, "V": 2.16, "F": -0.73}, "mean_basin_volumes_Å3": {"In": 11.2, "V": 7.7, "F": 14.3}}, "structure": {"cell": {"a": 5.061, "c": 9.472}, "sites": [["In", "2c", "1/3", "2/3", 0.25], ["V", "2b", 0, 0, 0], ["F", "12i", 0.0181, 0.3201, 0.1202]], "relaxed_in": "r²SCAN+U (U = 1 eV on V)", "starting_structure": "a calculated one from the Alexandria database"}, "ground_state": {"method": "r²SCAN+U", "program": "our DFT code", "energy_above_hull_meV_per_atom": 7, "magnetic_order": "ferromagnetic", "kind_of_order_is_decided_in_this_method": false}, "notes_on_the_results": {"notes": ["The remaining notes are on the crystal's structure and ground state.", "The magnetic order is undecided, since the lowest states are too close to rank with confidence."]}, "run_times": {"this_property": ["Our DFT code, r²SCAN+U single point with Bader charges (16 atoms, 256 k-points, spin-polarised): 16 s on 16 vCPUs (AMD EPYC)."]}}